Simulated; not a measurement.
{"formula": "Cs2UCl7", "space_group": "C2/c", "property": "orbital make-up of the electronic states", "method": {"name": "r²SCAN+U (U = 1 eV on uranium), with Löwdin's projections of the states", "program": "dft", "known_error": "We haven't tested it with a U on an f shell, and without a U another choice of orbitals often changes a share by 10 to 60% of itself, and typically moves a centre by 0.1 eV, or by 0.3 for an early metal's d and 0.7 for a metal's p."}, "notes": ["The DFT code projects the states on free atoms' orbitals, made orthogonal by Löwdin's method, and our own script averages over energy, so counts and shares are approximate.", "A shell's centre is the mean energy of the middle 80% of its filled states, over all its element's atoms, and its marks are the means around their 10% and 90% points. Its count includes its share of the bonds, so a formally empty shell has one too.", "Energies are from the valence-band top, and states are counted down to −12 eV, or −17 for Cs 5p, U 6d and Cl 3p. A shell may have gaps between its marks, so its centre is a mean and needn't be a level. Weight in a distant band can pull a mark far out, and the centre too.", "The U lowers the filled states of the shell that it acts on and raises the empty ones, so these figures depend on its size.", "In reality the 5f states of U are much changed by spin–orbit coupling and by correlation, which are left out, so their figures are only a rough guide.", "The shares of the highest filled and the lowest empty state are means over any states that are degenerate with them. Those within 0.3 eV can differ, since a flatter band nearby can outweigh that state.", "The rest of the states lies in shells that aren't named, such as most elements' outer s, or in no orbital, as between the atoms. Most metals' empty p shells aren't projected on, so their neighbours' counts and shares take in part of that weight.", "The empty d shell of Cs isn't projected on, so the other atoms' shares take in part of that weight.", "The d shell of U is wide enough to take in part of the neighbours' states, so its weight in the filled states can be too high.", "These states are calculated without spin–orbit coupling, which would split Cs 5p.", "The remaining notes are on the crystal's structure and ground state.", "The ground state's moments on uranium are the spins alone, without the orbital moments that spin–orbit coupling brings. The real moments on uranium, and their order, may be quite different, or they may vanish.", "In our tests on UO₂, CeO₂ and CeF₃, the gap in r²SCAN+U was about 1 to 3 eV too narrow (against the measured gaps in Chen and Kaltsoyannis, J. Phys. Chem. C 126, 11426, 2022; Lukens et al., Chemical Science, 2023; and Itoh et al., Journal of Luminescence, 2009).", "With spin–orbit coupling a gap in r²SCAN+U is usually too narrow, so it needn't be nearer the real one than the gap without.", "r²SCAN+U can choose the wrong magnetic order, or give one to a crystal that really has none."], "caution": "The crystal's structure or ground state is in some doubt; see the notes after the results.", "structure": {"cell": {"a": 18.038, "b": 8.317, "c": 12.442, "beta": 132.43}, "sites": [["Cs", "8f", 0.1502, 0.1653, 0.2335], ["U", "4e", 0, 0.7072, 0.25], ["Cl", "4e", 0, 0.3938, 0.25], ["Cl", "8f", 0.0839, 0.0223, 0.9196], ["Cl", "8f", 0.0925, 0.3001, 0.6616], ["Cl", "8f", 0.1686, 0.3774, 0.0064]], "relaxed_in": "r²SCAN+U (U = 1 eV on uranium)", "starting_structure": "a calculated one from the Alexandria database"}, "values": {"filled_shells": {"Cs 5p": {"electrons_per_atom": 6.0, "centre_eV": -6.68, "lower_mark_eV": -6.7, "upper_mark_eV": -6.6}, "U 6d": {"electrons_per_atom": 2.5, "centre_eV": null, "lower_mark_eV": null, "upper_mark_eV": -2.6}, "U 5f": {"electrons_per_atom": 2.6, "centre_eV": -1.58, "lower_mark_eV": -2.3, "upper_mark_eV": -0.5}, "Cl 3p": {"electrons_per_atom": 5.4, "centre_eV": -1.87, "lower_mark_eV": -3.1, "upper_mark_eV": -0.6}}, "shares_within_0.3_eV_of_the_valence_band_top_percent": {"Cl 3p": 99, "the rest": 1}, "shares_within_0.3_eV_of_the_conduction_band_bottom_percent": {"U 5f": 78, "Cl 3p": 19, "U 6d": 1, "the rest": 2}, "shares_of_the_highest_filled_state_percent": {"Cl 3p": 99, "the rest": 1}, "shares_of_the_lowest_empty_state_percent": {"U 5f": 81, "Cl 3p": 16, "U 6d": 1, "the rest": 2}, "other_spins_edge_below_the_valence_band_top_eV": 0.03, "other_spins_edge_above_the_conduction_band_bottom_eV": 0.56, "top_and_bottom_have_opposite_spins": false}, "ground_state": {"method": "r²SCAN+U", "program": "dft", "energy_above_hull_meV_per_atom": 48, "magnetic_order": "ferromagnetic", "kind_of_order_is_decided_in_this_method": false}, "notes_on_the_results": {"notes": ["Part of U 6d lies far down, among the s bands, which pull its lower mark down to −14.3 eV, and can pull its centre too, which comes out at −5.22 eV, so neither is given as a value.", "The highest energy at which Cs 5p holds most of the states is −6.55 eV, and the next band begins 3.00 eV above that.", "The remaining notes are on the crystal's structure and ground state.", "The magnetic order is undecided, since the lowest states are too close to rank with confidence.", "The electrons with a U may settle in several states, and this is the lowest that a search found in this cell."]}, "run_times": {"this_property": ["r²SCAN+U single point with density of states (20 atoms, 4×4×4 k-mesh, 8×8×8 k-mesh for the density of states, spin-polarised): 6.0 min on 16 vCPUs (Intel Xeon)."]}}